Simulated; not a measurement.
{"formula": "EuRu4B4", "space_group": "I4_1/acd", "property": "Bader charges", "method": {"name": "r²SCAN, with Bader's analysis of the density", "program": "our DFT code", "known_error": "In our tests on over 100 crystals, our DFT code's and VASP's mean charges of an element differed by 0.01 e in the median, and by about 0.3 e at most, in perchlorates, where our DFT code's match a calculation with all the electrons."}, "notes": ["A Bader charge is not an oxidation state: in a salt it's usually smaller, and in an alloy it also counts how the atoms share the space.", "Our own script averages the atoms' charges, and gives any maximum of the density on a bond between two like atoms of a non-metal or metalloid to those atoms.", "Electrons between the atoms, as in an electride, count as an atom's unless the density has a maximum there.", "The remaining notes are on the crystal's structure and ground state.", "A real form can lie above another if it is made at high pressure or temperature. DFT can also misrank two forms, as r²SCAN puts rutile above anatase, and hcp Co above bcc.", "r²SCAN puts Eu's filled 4f levels too high, which narrows the gap of a compound of divalent Eu or closes it, and its volume can be 5% too small. It also binds trivalent Eu too weakly, by about 0.6 eV for each Eu atom beyond its usual error, in our test against measurement.", "r²SCAN can choose the wrong magnetic order in a metal."], "caution": "The crystal's structure or ground state is in some doubt; see the notes after the results.", "values": {"mean_charges_e": {"Eu": 1.44, "Ru": -0.12, "B": -0.24}, "mean_basin_volumes_Å3": {"Eu": 15.4, "Ru": 14.6, "B": 8.0}}, "structure": {"origin_choice": 2, "cell": {"a": 7.491, "c": 15.041}, "sites": [["Eu", "8b", 0, 0.25, 0.125], ["Ru", "32g", 0.1148, 0.1033, 0.437], ["B", "32g", 0.1416, 0.0834, 0.2937]], "relaxed_in": "r²SCAN", "starting_structure": "a calculated one from the Materials Project"}, "ground_state": {"method": "r²SCAN", "program": "our DFT code", "energy_above_hull_meV_per_atom": 59, "magnetic_order": "ferromagnetic", "kind_of_order_is_decided_in_this_method": false}, "notes_on_the_results": {"notes": ["The remaining notes are on the crystal's structure and ground state.", "Another structure of this formula, one built by analogy with a form of LaRu₄B₄, in space group P4_2/n, lies 50 meV per atom below the crystal.", "The magnetic order is undecided, since the lowest states are too close to rank with confidence."]}, "run_times": {"this_property": ["Our DFT code, r²SCAN single point with Bader charges (36 atoms, 200 k-points, spin-polarised): 96 s on 16 vCPUs (AMD EPYC)."]}}